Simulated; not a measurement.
{"formula": "Sc6MgPt5", "space_group": "Immm", "property": "relaxed structure and formation energy", "method": {"name": "r²SCAN", "program": "our DFT code", "known_error": "On alloys and other crystals with few anions or none in our tests, it missed measured formation enthalpies by 0.05 eV per atom and volumes by 1.5% on average. Its competing phases and elements may have used any of our builds. Put on one zero, their energies agreed within 0.13 meV per atom in nine of ten, but about one magnetic run in fifty ended in another state."}, "notes": ["A learned potential took the relaxation's first steps, and DFT finished it. No distortion of lower symmetry was looked for, except any that an order of spins or orbitals brings, so the crystal may be unstable against one.", "The values with spin–orbit coupling rest on a further run, with no atom moved. All the others leave it out. In our tests on six compounds, our DFT code and VASP differed by 0.01 eV per atom on average in the coupling's effect on the formation energy.", "The hull is built from a list of measured and predicted phases of these elements, in the same method. Most of those were relaxed by a learned potential and then loosely by DFT, which in a few left the potential's cell as it was.", "In our tests the cohesive energies of 22 transition metals missed by 0.4 eV per atom on average, and a compound carries its elements' errors in proportion.", "The states at the Fermi level are averaged over about 0.1 eV.", "A label such as Sc1 counts that element's sites, in the structure's order.", "The formation energy is relative to hcp Sc (ferromagnetic in r²SCAN, unlike the real metal; the moments lower that metal by about 40 meV per Sc atom), hcp Mg and fcc Pt.", "Our list of phases has no other structure of this formula, so none was compared."], "structure": {"cell": {"a": 4.639, "b": 6.68, "c": 14.114}, "sites": [["Sc", "4g", 0, 0.2669, 0], ["Sc", "8l", 0, 0.2413, 0.3289], ["Mg", "2b", 0, 0.5, 0.5], ["Pt", "2c", 0.5, 0.5, 0], ["Pt", "4i", 0, 0, 0.1482], ["Pt", "4j", 0.5, 0, 0.3228]], "relaxed_in": "r²SCAN", "before_relaxation": {"source": "a calculated one from the Alexandria database", "space_group": "Immm", "cell": {"a": 4.66, "b": 6.713, "c": 14.168}, "sites": [["Sc", "4g", 0, 0.2669, 0], ["Sc", "8l", 0, 0.2415, 0.329], ["Mg", "2b", 0, 0.5, 0.5], ["Pt", "2c", 0.5, 0.5, 0], ["Pt", "4i", 0, 0, 0.148], ["Pt", "4j", 0.5, 0, 0.3234]]}}, "values": {"formation_energy_eV_per_atom": -1.131, "energy_above_hull_meV_per_atom": 29, "cohesive_energy_eV_per_atom": 5.65, "band_gap_eV": 0.0, "states_at_fermi_level_per_eV_per_atom": 0.65, "unenhanced_sommerfeld_coefficient_mJ_per_K2_per_mol_of_atoms": 1.53, "density_g_per_cm3": 9.64, "volume_Å3_per_atom": 18.22, "magnetic_order": "none", "formation_energy_with_spin_orbit_eV_per_atom": -1.115, "band_gap_with_spin_orbit_eV": 0.0, "states_at_fermi_level_with_spin_orbit_per_eV_per_atom": 0.58, "dimensions_of_bonding": 3, "is_polar": false, "nearest_neighbours_Å": {"Sc–Pt": 2.75, "Sc–Mg": 2.93}, "neighbours": {"Sc1": "6 Pt (2 at 2.75, 2 at 2.79 and 2 at 2.95 Å), 2 Mg at 2.93 Å and 6 Sc (1 at 3.11, 4 at 3.35 and 1 at 3.57 Å)", "Sc2": "7 Pt at 2.75 to 3.02 Å, 1 Mg at 2.97 Å and 6 Sc (3 at 3.22, 2 at 3.35 and 1 at 3.46 Å)", "Mg": "8 Sc (4 at 2.93 and 4 at 2.97 Å) and 6 Pt (4 at 3.12 and 2 at 3.34 Å)", "Pt1": "8 Sc (4 at 2.79 and 4 at 2.90 Å) and 2 Mg at 3.34 Å", "Pt2": "8 Sc (2 at 2.75, 4 at 2.91 and 2 at 3.02 Å) and 2 Mg at 3.12 Å", "Pt3": "8 Sc (2 at 2.75, 4 at 2.83 and 2 at 2.95 Å)"}, "shortest_distances_of_other_pairs_Å": {"Pt–Pt": 3.37}, "lowest_mixture_of_other_formulas": [{"formula": "Sc3Pt2", "space_group": "P-3m1", "share_of_atoms": 0.417, "formation_energy_eV_per_atom": -1.157, "structure_is_from": "OQMD"}, {"formula": "Sc3Mg2Pt3", "space_group": "P6_3/mcm", "share_of_atoms": 0.333, "formation_energy_eV_per_atom": -1.045, "structure_is_from": "Alexandria"}, {"formula": "ScPt", "space_group": "Cmcm", "share_of_atoms": 0.25, "formation_energy_eV_per_atom": -1.32, "structure_is_from": "OQMD"}], "energy_above_that_mixture_meV_per_atom": 29}, "notes_on_the_results": {"notes": ["The ScPt in the mixture lies 15 meV per atom below a measured form, which is in space group Pm-3m (COD 1523662).", "The relaxed crystal is itself among the listed phases, one from Alexandria.", "No lower state came from starting with parallel or opposed spins."]}, "run_times": {"relaxation_and_ground_state": ["The learned potential PET-MAD, first guess at the structure, which DFT may not use (12 atoms): 9 s on 4 vCPUs (AMD EPYC).", "Our DFT code, r²SCAN single point, 17 runs (12 atoms): from 10 s (144 k-points, light settings) to 34 s (144 k-points, spin-polarised, light settings) on 4 vCPUs (AMD EPYC), summing to 6.3 min.", "Our DFT code, r²SCAN single point, 3 runs: from 9 s (12 atoms, 432 k-points) to 19 s (24 atoms, 72 k-points, spin-polarised, light settings) on 16 vCPUs (AMD EPYC), summing to 45 s.", "Our DFT code, r²SCAN relaxation (12 atoms, 200 k-points, 5 steps): 13 s on 16 vCPUs (AMD EPYC).", "Our DFT code, r²SCAN single point with band energies (12 atoms, 192 k-points, bands at 175 k-points): 14 s on 16 vCPUs (AMD EPYC).", "Our DFT code, r²SCAN single point with density of states (12 atoms, 135 k-points, 1,080-point k-mesh for the density of states): 12 s on 16 vCPUs (AMD EPYC).", "Our DFT code, r²SCAN+SOC single point with density of states (12 atoms, 135 k-points, 1,080-point k-mesh for the density of states): 44 s on 16 vCPUs (AMD EPYC).", "Together these used 60 vCPU-minutes."]}}